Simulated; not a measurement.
{"formula": "Dy", "space_group": "P6_3/mmc", "property": "relaxed structure and ground state", "method": {"name": "PBE", "program": "our DFT code", "in_general": "The crystal is relaxed with density functional theory in our DFT code, a plane-wave PAW code, using PBE, a GGA functional, with spin. DFT starts from a learned potential's guess (PET-MAD or PET-OMat) where that lies near the starting structure, and from the starting structure too where the guess goes far. A few collinear magnetic orders are tried wherever a moment survives, and the relaxation keeps the starting symmetry unless such an order lowers it. All this is at 0 K, for perfectly ordered crystals, without zero-point energy, spin–orbit coupling, a Hubbard U or long-range dispersion forces.", "caveats": ["Holding 4f in the core can leave false steps in formation energy against La and Lu, which keep it in the valence. We haven't measured them in PBE. A frozen 4f shell overstates the lanthanides' contraction. In our r²SCAN tests against measured cells, insulators' volumes were typically 2% too large with Pr or Nd and 1 to 2% too small with Dy to Tm, against 0.5% too large with Y, La or Lu.", "Our PAW files hold the 4f electrons of Dy in the core, as those of a trivalent ion, so its 4f moments and levels are left out unless a method treats that shell by name."]}, "notes": ["Dy is calculated as trivalent, with its 4f electrons held in the core, so their moment and levels are left out. Its PAW file is pslibrary's, regenerated by Quantum ESPRESSO 7.5's atomic code with an added f projector that was set by agreement with VASP.", "Holding 4f in the core can leave false steps in formation energy against La and Lu, which keep it in the valence. We haven't measured them in PBE. A frozen 4f shell overstates the lanthanides' contraction. In our r²SCAN tests against measured cells, insulators' volumes were typically 2% too large with Pr or Nd and 1 to 2% too small with Dy to Tm, against 0.5% too large with Y, La or Lu."], "structure": {"cell": {"a": 3.619, "c": 5.631}, "sites": [["Dy", "2c", "1/3", "2/3", 0.25]], "relaxed_in": "PBE", "starting_structure": "a measured one from the Crystallography Open Database", "before_relaxation": {"space_group": "P6_3/mmc", "cell": {"a": 3.59, "c": 5.647}, "sites": [["Dy", "2c", "1/3", "2/3", 0.25]]}}, "values": {"volume_Å3_per_atom": 31.94, "density_g_per_cm3": 8.45, "formation_energy_eV_per_atom": 0.0, "band_gap_eV": 0.0, "magnetic_order_without_4f_moments": "none"}, "measured": ["Measured at an unlisted temperature: a = 3.590 Å and c = 5.647 Å (Spedding et al., Acta Crystallographica, 1956; COD 9010993). The relaxed volume is 1.3% larger."], "notes_on_the_results": {"notes": ["Relaxed Dy: space group P6_3/mmc, 2 atoms in the primitive cell, 31.94 Å³ per atom, 8.45 g/cm³", "Neighbours: Dy has 12 Dy (6 at 3.51 and 6 at 3.62 Å) [anticuboctahedron].", "Formation energy: 0.000 eV per atom, from hcp Dy (space group P6_3/mmc).", "Magnetism: no moments. No lower state came from starting with parallel or opposed spins. Dy's 4f moment is left out, since its 4f electrons are held in the core.", "Band gap (PBE): none, so it is a metal. The density of states at the Fermi level, averaged over about 0.1 eV, is 1.83 per eV per atom."]}, "run_times": {"this_calculation": ["Our DFT code, PBE single point, 6 runs: from 1 s (2 atoms, 196 k-points, spin-polarised) to 13 s (4 atoms, 576 k-points, spin-polarised, light settings) on 4 vCPUs, summing to 32 s.", "Our DFT code, PBE relaxation, 2 runs (2 atoms): 9 s (1,764 k-points, 4 steps) and 12 s (3,888 k-points, 3 steps) on 4 vCPUs (AMD EPYC).", "Our DFT code, PBE single point with band energies (2 atoms, 847 k-points, bands at 259 k-points): 4 s on 4 vCPUs (AMD EPYC).", "Together these used 3.8 vCPU-minutes."]}}